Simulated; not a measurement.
{"formula": "MoO3", "space_group": "Pnma", "property": "point defect", "of": {"defect": "Cr on Mo's site"}, "method": {"name": "HSE06 supercell at one k-point, with the atoms relaxed from where r²SCAN+rVV10 left them after a search in PBEsol, and corrected for its size", "program": "VASP 6.6.1, with our DFT code for the band gap and the permittivities, and pydefect 0.10.1 for the correction", "known_error": "Twelve levels of V to Ni in five semiconductors, none an oxide or halide, lay 0.2 eV too near the valence band on average and up to 0.75; those tests had no relaxation in the hybrid."}, "notes": ["Charges from +2 to −2 were calculated, in a supercell of 128 atoms whose images lie 10.7 Å apart. There, at one mean-value k-point, away from Γ, VASP relaxed 30 defect structures with PBEsol, and then, with r²SCAN+rVV10, the best at each charge that the defect held. A relaxation stops, often at its first step in the second functional, once it is predicted to gain under 4 meV more in the first or 8 meV in the second, and that gain is counted. One that runs out of steps may have up to 50 meV left. The size correction (after Kumagai and Oba) uses a static permittivity of 7 to 29 by axis.", "An electron that might trap itself beside it wasn't sought.", "The remaining notes are on the crystal's structure and ground state.", "A real form can lie above another if it is made at high pressure or temperature. DFT can also misrank two forms, as r²SCAN puts rutile above anatase, and hcp Co above bcc.", "The gap in r²SCAN+rVV10 is typically 20 to 30% too narrow, by our tests."], "caution": "Some of these results are doubtful; see the notes after them.", "structure": {"cell": {"a": 13.767, "b": 3.677, "c": 3.906}, "sites": [["Mo", "4c", 0.105, 0.25, 0.0779], ["O", "4c", 0.0889, 0.25, 0.5206], ["O", "4c", 0.2256, 0.25, 0.0345], ["O", "4c", 0.4338, 0.25, 0.4999]], "relaxed_in": "r²SCAN+rVV10", "starting_structure": "a measured one from the Crystallography Open Database"}, "values": {"stable_charges": null, "transition_levels": null}, "ground_state": {"method": "r²SCAN+rVV10", "program": "our DFT code", "energy_above_hull_meV_per_atom": 24, "magnetic_order": "none"}, "notes_on_the_results": {"notes": ["VASP then relaxed the perfect cell and six of the defect's structures in HSE06, on the same lattice but without dispersion forces. The perfect cell's atoms moved by up to 0.06 Å, which gained 0.97 eV, and the defect's structures were given the same moves beforehand. The valence-band top is the perfect cell's highest level, moved by r²SCAN's step from its k-point to the true top. The gap of 3.54 eV is HSE06's by our DFT code on r²SCAN's structure, plus the 0.27 eV by which relaxing widened it at the cell's k-point.", "With r²SCAN+rVV10, VASP also ran the states that are stable or nearly so in a larger supercell, of 256 atoms whose images lie 15.6 Å apart, but not every run there finished and came to rest. So they all keep the first cell's energies.", "Its levels in HSE06 aren't settled, since not every run finished soundly.", "Counting from the valence-band top, the study from r²SCAN+rVV10's energies, in HSE06's gap of 3.27 eV on r²SCAN's structure, has (+2/0) at 0.61 eV; (0/−1) at 2.37 eV.", "These further numbers aren't settled. By HSE06's own states, at +2, +1, 0 and −1, (+1/0) lies 1.54 eV above the valence-band top, and (0/−1) lies 1.43 eV below the conduction-band bottom.", "The remaining notes are on the crystal's structure and ground state.", "The crystal lies 24 meV per atom above another structure of this formula, in space group P2_1/c."]}, "run_times": {"this_property": ["Our DFT code, r²SCAN single point, 2 runs (16 atoms): 12 s (50 k-points) and 14 s (196 k-points) on 4 vCPUs (Intel Xeon).", "Our DFT code, r²SCAN single point with band energies, 3 runs (16 atoms): from 7 s (50 k-points, bands at 8 k-points) to 12 s (120 k-points, bands at 4 k-points) on 4 vCPUs, summing to 29 s.", "Our DFT code, HSE06 single point with band energies (16 atoms, 50 k-points, bands at 5 k-points): 41 s on 16 vCPUs (AMD EPYC).", "Our DFT code, r²SCAN DFPT Γ-point phonons, permittivity and Born charges with their ground state (16 atoms, 50 k-points, further k-points of its own for the field's response): 2.6 min on 4 vCPUs (Intel Xeon Platinum 8488C).", "pydefect, finite-size charge corrections, 45 runs: 2 to 18 s each on 4 vCPUs, summing to 3.3 min.", "Its runs, timed or not, include those on the perfect crystal, and the semilocal search for the defect's structures."]}}